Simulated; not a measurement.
{"conductor": "ZrN (rock salt)", "space_group": "Fm-3m (225)", "shape": "a free-standing (100) film", "atoms_in_the_bare_cut's_repeat": "Zr3N3", "nominal_thickness_nm_at_r²SCAN's_lattice": 0.69, "series": ["The (100) films of ZrN (rock salt)", "Conductors' bare films of about 0.7 nm in thickness"], "about": "The ballistic conductance counts the channels that are open along the current, with the atoms at rest. It's the most that this perfect periodic structure could pass, with ideal contacts, and isn't a resistivity: a real line conducts far less once it's longer than a mean free path, and roughness can scatter its surface's states most.", "method": "Plane-wave PAW DFT in VASP, in r²SCAN, PBEsol, RPBE and PBEsol+SOC, at 450 eV, with the datasets N and Zr_sv, about 15 Å of vacuum and no dipole correction. The structure is r²SCAN's, and in PBEsol and RPBE it's scaled evenly to that method's own bulk volume, without being relaxed again. PBEsol+SOC adds spin–orbit coupling to PBEsol's converged potential, without further self-consistency. The self-consistent run, which gives the work function, has a Gaussian smearing of 0.06 eV, and k-points that span 60 Å or more. In its fixed potential we took the bands and their slopes at 297 k-points in r²SCAN, on a mesh that is 2 times as fine near the Fermi level. Our own script then continued each level linearly across its cell of that mesh, found the chemical potential at 300 K, and averaged the number of open channels over the electrons' energies. The bulk's values are calculated likewise, along the same direction. The nominal thickness is that of a layer that holds the conductor's atoms at the bulk's mean volume for an atom. The excess energy is at 0 K, over as much of the bulk crystal as its atoms make. 1 fΩ m² is 10⁻¹⁵ Ω m², and one quantum is 77.5 µS.", "structure_found_by": "It's a flat cut through the crystal. It keeps r²SCAN's bulk lattice along its plane, in the shortest repeat. PBEsol relaxed all its atoms, both as cut and from a shaken start with no symmetry. The shaken one ended no lower, to within 4 meV, so r²SCAN then relaxed the other. Longer repeats and other packings weren't searched, so it needn't be the lowest form, and a real film might reconstruct or break up. r²SCAN's relaxation has 0.1 eV of smearing, and k-points that span 40 Å or more. With those it also tried a start with parallel moments and one with mixed signs. No moment of 0.1 μB stayed that lowers the cell by 3 meV, so the final runs start with no spin.", "tests": "Our sums gave free electrons' exact conductance within 1% in one, two and three dimensions, but they can miscount at a node or a small gap, usually upwards, unless the mesh there is very fine. Several metals' bulk conductances are within about 1% of those that a second code, our DFT code, gave by another method, and CoSi's and CuAl2's within 3%. A finer mesh moved most tested bulks' by at most about 1%. In seven films, of Cu, Ru, Mo, NiAl, MoP, CoSi and NbAs, a cutoff of 600 eV, 5 Å more vacuum, denser k-points or a finer mesh for the bands moved r²SCAN's conductance by at most 1.1%, its excess energy by 0.4% and its work function by 0.03 eV (0.7%). ", "lab_check": "The conductance hasn't been checked against measurements. The work functions missed our check, on 24 clean faces of ten elements, in films of 1.5 nm or more, against Derry, Kern and Worth's recommended values (as arXiv:1902.07811 quotes them). On average r²SCAN's were 0.28 eV (5.9%) off, PBEsol's 0.20 eV (4.2%) and RPBE's 0.41 eV (8.7%), mostly too low, where our mark was 5%. Their changes between faces were 38 to 43% off, against a mark of 35%, though about 89% had the right sign.", "results": {"r²SCAN": {"ballistic_conductance_along": {"[011]": {"in_quanta_of_2e2_over_h_per_nm_of_width": 8.66, "per_area_of_the_cross_section_per_fOhm_m2": 0.977, "the_bulk's_per_fOhm_m2": 1.13, "over_the_bulk's": 0.866, "quanta_with_the_chemical_potential_shifted_by_eV": {"-0.2": 7.46, "-0.1": 8.18, "+0.1": 8.78, "+0.2": 8.8}, "conductivity_over_the_bulk's_if_all_states_had_one_lifetime": 0.77}, "[001]": {"in_quanta_of_2e2_over_h_per_nm_of_width": 8.12, "per_area_of_the_cross_section_per_fOhm_m2": 0.916, "the_bulk's_per_fOhm_m2": 1.05, "over_the_bulk's": 0.872, "quanta_with_the_chemical_potential_shifted_by_eV": {"-0.2": 7.04, "-0.1": 7.67, "+0.1": 8.1, "+0.2": 8.0}, "conductivity_over_the_bulk's_if_all_states_had_one_lifetime": 0.77}}, "density_of_states_at_the_chemical_potential_per_eV_and_atom_of_the_conductor": 0.329, "the_bulk's_density_of_states": 0.323, "work_function_eV": 2.1, "excess_energy_eV_per_atom": 0.338, "excess_energy_per_nominal_surface_J_m2": 1.55}, "PBEsol": {"lengths_scaled_by": 0.9931, "ballistic_conductance_along": {"[011]": {"in_quanta_of_2e2_over_h_per_nm_of_width": 8.89, "per_area_of_the_cross_section_per_fOhm_m2": 1.01, "the_bulk's_per_fOhm_m2": 1.14, "over_the_bulk's": 0.882, "quanta_with_the_chemical_potential_shifted_by_eV": {"-0.2": 7.84, "-0.1": 8.44, "+0.1": 8.91, "+0.2": 8.93}, "conductivity_over_the_bulk's_if_all_states_had_one_lifetime": 0.784}, "[001]": {"in_quanta_of_2e2_over_h_per_nm_of_width": 8.33, "per_area_of_the_cross_section_per_fOhm_m2": 0.945, "the_bulk's_per_fOhm_m2": 1.06, "over_the_bulk's": 0.893, "quanta_with_the_chemical_potential_shifted_by_eV": {"-0.2": 7.4, "-0.1": 7.91, "+0.1": 8.19, "+0.2": 8.1}, "conductivity_over_the_bulk's_if_all_states_had_one_lifetime": 0.784}}, "density_of_states_at_the_chemical_potential_per_eV_and_atom_of_the_conductor": 0.336, "the_bulk's_density_of_states": 0.324, "work_function_eV": 2.32, "excess_energy_eV_per_atom": 0.343, "excess_energy_per_nominal_surface_J_m2": 1.59}, "RPBE": {"lengths_scaled_by": 1.0071, "ballistic_conductance_along": {"[011]": {"in_quanta_of_2e2_over_h_per_nm_of_width": 8.74, "per_area_of_the_cross_section_per_fOhm_m2": 0.978, "the_bulk's_per_fOhm_m2": 1.11, "over_the_bulk's": 0.879, "quanta_with_the_chemical_potential_shifted_by_eV": {"-0.2": 7.57, "-0.1": 8.25, "+0.1": 8.74, "+0.2": 9.17}, "conductivity_over_the_bulk's_if_all_states_had_one_lifetime": 0.781}, "[001]": {"in_quanta_of_2e2_over_h_per_nm_of_width": 8.18, "per_area_of_the_cross_section_per_fOhm_m2": 0.916, "the_bulk's_per_fOhm_m2": 1.03, "over_the_bulk's": 0.889, "quanta_with_the_chemical_potential_shifted_by_eV": {"-0.2": 7.15, "-0.1": 7.74, "+0.1": 8.01, "+0.2": 8.33}, "conductivity_over_the_bulk's_if_all_states_had_one_lifetime": 0.781}}, "density_of_states_at_the_chemical_potential_per_eV_and_atom_of_the_conductor": 0.361, "the_bulk's_density_of_states": 0.344, "work_function_eV": 2.11, "excess_energy_eV_per_atom": 0.257, "excess_energy_per_nominal_surface_J_m2": 1.16}, "PBEsol+SOC": {"lengths_scaled_by": 0.9931, "ballistic_conductance_along": {"[011]": {"in_quanta_of_2e2_over_h_per_nm_of_width": 8.77, "per_area_of_the_cross_section_per_fOhm_m2": 0.995, "the_bulk's_per_fOhm_m2": 1.14, "over_the_bulk's": 0.873, "quanta_with_the_chemical_potential_shifted_by_eV": {"-0.2": 7.79, "-0.1": 8.25, "+0.1": 8.66, "+0.2": 8.86}, "conductivity_over_the_bulk's_if_all_states_had_one_lifetime": 0.772}, "[001]": {"in_quanta_of_2e2_over_h_per_nm_of_width": 8.2, "per_area_of_the_cross_section_per_fOhm_m2": 0.93, "the_bulk's_per_fOhm_m2": 1.05, "over_the_bulk's": 0.884, "quanta_with_the_chemical_potential_shifted_by_eV": {"-0.2": 7.36, "-0.1": 7.76, "+0.1": 7.93, "+0.2": 8.04}, "conductivity_over_the_bulk's_if_all_states_had_one_lifetime": 0.772}}, "density_of_states_at_the_chemical_potential_per_eV_and_atom_of_the_conductor": 0.342, "the_bulk's_density_of_states": 0.324}}, "agreement_on_the_conductance_per_area": {"[011]": {"range_across_methods_as_percent_of_their_mean": 3, "it_is": "below the bulk's in every method"}, "[001]": {"range_across_methods_as_percent_of_their_mean": 3, "it_is": "below the bulk's in every method"}}, "inside_the_film": {"about": "In r²SCAN. The shares of the conductance along [011] weigh each state by its projections on the atoms' spheres, which favour d orbitals.", "layers": 3, "spacings_of_the_top_layers_in_the_bulk_and_here_A": [[2.291, 2.267], [2.291, 2.267]], "percent_of_the_conductance_by_layer_from_the_top": [["ZrN", 29.0], ["ZrN", 41.9], ["ZrN", 29.0]]}, "structure_in_r²SCAN": {"repeat_A": [[3.2402, 0.0, 0.0], [0.0, 3.2402, 0.0]], "currents'_directions": {"[011]": [1.0, 0.0, 0.0], "[001]": [0.707, 0.707, 0.0]}, "atoms_A": [["N", 1.62, 1.62, 7.428], ["Zr", 0.0, 0.0, 7.638], ["N", 0.0, 0.0, 9.8], ["Zr", 1.62, 1.62, 9.8], ["N", 1.62, 1.62, 12.172], ["Zr", 0.0, 0.0, 11.962]]}, "run_times": ["r²SCAN relaxation of a bulk crystal, in VASP, 2 runs (2 atoms): 19 to 39 s each on 16 vCPUs (AMD EPYC, Intel Xeon).", "r²SCAN bands of a bulk crystal, in VASP (2 atoms): 324 s on 16 vCPUs (Intel Xeon).", "PBEsol relaxation of a bulk crystal, in VASP, 2 runs (2 atoms): 15 to 22 s each on 16 vCPUs (AMD EPYC).", "PBEsol bands of a bulk crystal, in VASP (2 atoms): 155 s on 16 vCPUs (AMD EPYC).", "RPBE relaxation of a bulk crystal, in VASP, 2 runs (2 atoms): 8 to 14 s each on 16 vCPUs (AMD EPYC, Intel Xeon).", "RPBE bands of a bulk crystal, in VASP (2 atoms): 183 s on 16 vCPUs (Intel Xeon).", "PBEsol bands with spin–orbit coupling of a bulk crystal, in VASP (2 atoms): 1,030 s on 16 vCPUs (AMD EPYC).", "PBEsol relaxation of a film, in VASP, 2 runs (6 atoms): 46 to 163 s each on 16 vCPUs (AMD EPYC).", "r²SCAN relaxation of a film, in VASP (6 atoms): 162 s on 16 vCPUs (AMD EPYC).", "r²SCAN single point of a film, in VASP, 2 runs (6 atoms): 147 to 221 s each on 16 vCPUs (AMD EPYC).", "r²SCAN bands of a film, in VASP (6 atoms): 671 s on 16 vCPUs (AMD EPYC).", "r²SCAN single point of a bulk crystal, in VASP (2 atoms): 85 s on 16 vCPUs (AMD EPYC).", "PBEsol bands of a film, in VASP (6 atoms): 389 s on 16 vCPUs (AMD EPYC).", "PBEsol single point of a bulk crystal, in VASP (2 atoms): 40 s on 16 vCPUs (AMD EPYC).", "RPBE bands of a film, in VASP (6 atoms): 333 s on 16 vCPUs (AMD EPYC).", "RPBE single point of a bulk crystal, in VASP (2 atoms): 40 s on 16 vCPUs (AMD EPYC).", "PBEsol bands with spin–orbit coupling of a film, in VASP (6 atoms): 1,774 s on 16 vCPUs (AMD EPYC)."]}